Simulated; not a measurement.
{"material": "amorphous Ge₃₆Se₃₇Te₂₇", "family": "selector and phase-change alloys", "design": {"base": "Ge", "second": "Te", "second_percent": 27, "third": "Se", "third_percent": 37, "fourth": null, "fourth_percent": 0}, "nominal_atomic_percent": {"Ge": 36.0, "Se": 37.0, "Te": 27.0}, "method": "One cell of this glass, which learned potentials quenched from the melt and DFT then relaxed. One cell's values scatter about the glass's. The melts were cooled under a load, which was chosen to bring six trial glasses near their measured densities. So fast a quench leaves more disorder than a real glass has, and the composition may really crystallise or unmix. VASP then calculated the cells in r²SCAN+rVV10 at one k-point, without spin. A cell counts as relaxed if no force is over 0.15 eV/Å. A learned potential proposes how the ions follow a strain or a field, and directions in which it slides are pinned. That can leave one cell's modulus a fifth too high. The moduli are Voigt's averages, an upper bound. Neighbours are counted within 0.4 Å of the sum of their covalent radii but not across four-membered rings, and their means are over the atoms. The mean bond length averages each kind of bond's median. The formation energy is from the elements' crystals and molecules, whose runs had their own cutoff and k-meshes, with no correction. The electrons' responses are plain r²SCAN's. The spectrum is of independent electrons on a finer mesh, with the empty bands raised by HSE06's shift. Tauc's line is fitted where α is 100,000 to 400,000 per cm. The index is at 1550 nm, from that spectrum alone. The index leaves out the defects' absorption, below the Tauc gap or under 0.25 eV in r²SCAN. A nearly gapless cell's index can be a fifth from the others'.", "check_against_measurements": {"summary": "Against measurements on chalcogenide films and glasses, this method's mean error, and its root-mean-square error in a change, were: density 3% low and 4% (32 cases, and 1 with no value); Young's modulus 14% low and 20% (32 cases); index 7% high and 11% (18 cases); dielectric constant κ 4% high and 24% (8 cases, and 2 with no value); Tauc gap 22% low and 29% (27 cases). Over amorphous materials of all sorts, they were 1% high and 2% for 50 bond lengths, and 1% high and 13% for 53 coordination numbers. Between like materials the Tauc gap did no better than predicting no change. There were too few cases to judge dielectric constant κ. No formation energy or thermal conductivity was compared.", "properties": {"density": {"bar": "met", "least_change_taken_as_resolved": "10%"}, "Young's modulus": {"bar": "missed, with an error in a change of 20%, against a bar of 13% and 44% for predicting no change", "least_change_taken_as_resolved": "22%"}, "refractive index": {"bar": "missed, with an error in a change of 11%, against a bar of 3.5% and 22% for predicting no change", "least_change_taken_as_resolved": "13%"}, "mean bond length": {"bar": "missed, with an error in a change of 2.7% among films, against a bar of 2% and 22% for predicting no change", "least_change_taken_as_resolved": "4%"}, "mean coordination number": {"bar": "missed, with an error in a change of 13% (15% among films), against a bar of 10% and 69% for predicting no change", "least_change_taken_as_resolved": "17%"}}, "failed": {"Tauc gap, between like materials": "an error in a change of 29%, against a bar of 9% and 24% for predicting no change"}}, "atoms_in_the_cell": {"Ge": 36, "Se": 37, "Te": 27}, "density_g_per_cm3": 4.672, "youngs_modulus_gpa": 17.011, "mean_coordination": 2.68, "mean_bond_length_angstrom": 2.491, "formation_energy_ev_per_atom": -0.089, "static_dielectric_constant": 13.063, "refractive_index": 3.003, "tauc_gap_ev": 1.022, "bulk_modulus_gpa": 13.575, "shear_modulus_gpa": 6.587, "electronic_dielectric_constant": 8.355, "hse06_gap_between_levels_at_gamma_ev": 1.33, "failures": [], "structure_from_the_learned_potential": {"cubic_cell_side_angstrom": 14.664, "positions_angstrom": {"Ge": [[7.052, 6.27, 14.265], [0.466, 1.641, 7.775], [2.115, 11.118, 12.844], [13.304, 10.634, 13.846], [10.896, 5.732, 10.204], [7.841, 6.676, 8.353], [5.15, 2.287, 3.23], [9.506, 14.236, 6.82], [1.597, 0.218, 9.521], [5.816, 12.341, 3.822], [10.802, 8.931, 8.289], [8.136, 0.161, 13.229], [1.307, 7.587, 4.036], [0.228, 4.749, 1.949], [11.204, 2.268, 4.181], [9.778, 4.414, 6.381], [8.046, 3.439, 9.729], [8.677, 3.914, 1.867], [4.44, 8.246, 12.391], [12.854, 5.555, 3.663], [3.256, 1.775, 1.664], [1.069, 3.783, 14.378], [12.154, 11.037, 4.532], [4.757, 13.711, 14.118], [6.047, 5.916, 3.652], [4.084, 6.416, 8.893], [11.778, 7.384, 13.54], [9.804, 11.827, 13.717], [2.34, 11.05, 4.586], [8.108, 8.469, 13.859], [3.196, 7.949, 5.618], [10.553, 9.101, 1.838], [1.843, 3.668, 10.615], [3.14, 0.055, 6.212], [9.068, 0.151, 10.373], [10.432, 12.221, 8.174]], "Se": [[3.4, 3.206, 14.48], [10.137, 8.853, 12.639], [10.954, 8.927, 4.149], [2.027, 6.274, 2.207], [4.853, 4.1, 4.695], [3.298, 14.087, 1.315], [7.322, 4.58, 7.394], [7.221, 2.035, 2.122], [9.357, 7.682, 6.81], [0.58, 11.902, 14.49], [11.194, 13.949, 9.84], [7.969, 13.071, 11.609], [11.179, 6.939, 1.107], [11.721, 11.07, 1.041], [6.254, 11.975, 0.075], [8.674, 6.498, 10.565], [9.17, 2.181, 5.361], [12.308, 7.473, 9.414], [14.39, 6.494, 5.362], [9.395, 10.414, 9.468], [5.927, 1.027, 13.508], [9.342, 1.846, 12.026], [12.731, 3.685, 5.286], [9.741, 14.144, 0.134], [2.045, 1.495, 11.498], [3.645, 12.859, 12.198], [8.527, 4.457, 14.209], [5.904, 7.952, 8.821], [7.638, 1.099, 8.767], [2.111, 2.199, 6.11], [4.102, 10.934, 2.988], [2.667, 6.146, 7.029], [1.182, 5.131, 12.402], [8.243, 9.476, 1.377], [2.854, 10.056, 6.675], [13.945, 8.361, 13.544], [2.994, 9.23, 14.039]], "Te": [[7.171, 12.956, 7.497], [11.948, 5.041, 12.449], [12.882, 0.325, 7.051], [11.965, 11.802, 12.017], [8.65, 5.825, 3.606], [14.487, 13.288, 10.523], [5.464, 0.24, 4.991], [7.554, 11.078, 5.464], [4.261, 3.904, 9.574], [3.799, 13.914, 8.569], [5.301, 5.813, 12.443], [1.362, 13.401, 4.878], [7.383, 13.213, 1.964], [6.562, 9.76, 12.174], [5.757, 7.949, 5.168], [12.554, 10.624, 7.261], [2.679, 7.908, 10.492], [9.845, 12.755, 4.499], [0.759, 2.064, 2.659], [14.504, 1.47, 0.09], [0.449, 9.899, 3.236], [10.727, 3.455, 8.95], [12.449, 14.625, 4.305], [1.107, 10.861, 10.414], [14.561, 3.905, 8.886], [11.05, 2.88, 1.667], [5.148, 6.343, 1.291]]}}, "structure_relaxed_by_dft": {"cubic_cell_side_angstrom": 14.725, "positions_angstrom": {"Ge": [[7.105, 6.378, 14.31], [0.558, 1.646, 7.801], [2.117, 11.19, 12.893], [13.318, 10.75, 13.826], [10.947, 5.646, 10.289], [7.92, 6.566, 8.392], [5.167, 2.395, 3.314], [9.897, 14.158, 6.487], [1.681, 0.242, 9.526], [5.286, 12.194, 4.364], [10.825, 8.829, 8.309], [8.157, 0.06, 13.482], [1.31, 7.613, 4.014], [0.19, 4.853, 1.785], [11.256, 2.29, 4.28], [9.781, 4.289, 6.501], [8.013, 3.346, 9.789], [8.64, 3.961, 1.896], [4.474, 8.354, 12.424], [12.912, 5.65, 3.767], [3.363, 1.786, 1.637], [1.229, 3.897, 14.366], [12.269, 11.055, 4.566], [4.773, 13.687, 14.239], [6.038, 6.141, 3.585], [4.197, 6.525, 8.878], [11.815, 7.439, 13.545], [9.841, 11.91, 13.966], [2.312, 11.011, 4.345], [8.182, 8.563, 13.931], [3.179, 8.034, 5.614], [10.705, 9.121, 1.854], [1.978, 3.71, 10.634], [3.251, 0.073, 6.072], [8.972, 0.048, 10.509], [10.342, 12.111, 8.069]], "Se": [[3.552, 3.252, 14.528], [10.188, 8.892, 12.649], [11.098, 8.902, 4.158], [2.037, 6.306, 2.19], [4.764, 4.383, 4.543], [3.081, 14.205, 1.108], [7.286, 4.448, 7.478], [7.281, 2.047, 2.23], [9.508, 7.444, 6.837], [0.556, 11.958, 14.529], [11.013, 13.982, 9.671], [8.012, 13.017, 11.838], [11.376, 6.979, 1.092], [11.831, 11.12, 1.078], [6.267, 12.076, 0.417], [8.721, 6.404, 10.63], [9.213, 2.03, 5.461], [12.322, 7.421, 9.517], [14.54, 6.449, 5.409], [9.328, 10.294, 9.39], [5.955, 0.96, 13.652], [9.398, 1.68, 12.199], [12.586, 3.858, 5.471], [9.622, 14.117, 0.444], [2.389, 1.524, 11.434], [3.757, 12.809, 12.256], [8.495, 4.485, 14.292], [6.085, 7.975, 8.864], [7.447, 0.982, 8.972], [2.127, 2.187, 6.097], [4.067, 10.665, 2.843], [2.724, 6.215, 7.065], [1.326, 5.222, 12.38], [8.398, 9.531, 1.426], [2.692, 10.152, 6.562], [13.943, 8.478, 13.407], [2.931, 9.247, 14.036]], "Te": [[7.49, 13.171, 7.348], [11.995, 5.033, 12.56], [13.063, 0.297, 7.12], [11.937, 12.111, 12.15], [8.625, 5.868, 3.637], [14.576, 13.495, 10.679], [5.646, 0.744, 5.292], [7.757, 11.066, 5.408], [4.365, 4.005, 9.589], [3.64, 13.721, 8.393], [5.338, 5.921, 12.484], [1.561, 13.473, 4.587], [6.64, 13.512, 2.499], [6.567, 9.934, 12.375], [5.754, 8.07, 5.235], [12.607, 10.437, 7.256], [2.833, 8.119, 10.402], [9.831, 12.566, 4.229], [0.819, 2.17, 2.507], [14.571, 1.659, 14.693], [0.285, 9.835, 3.182], [10.784, 3.347, 9.041], [12.771, 0.159, 4.392], [0.978, 11.02, 10.505], [14.666, 3.861, 9.0], [11.045, 2.972, 1.786], [5.177, 6.614, 1.23]]}}, "run_times": ["melt and quench on a learned NEP in LAMMPS, and an anneal on PET-MAD-S 1.6, 6 runs (100 atoms): 801 to 871 s each on 4 vCPUs (Intel Xeon).", "r²SCAN+rVV10 relaxation in VASP, 6 runs (100 atoms): 553 to 2,285 s each on 16 vCPUs (AMD EPYC).", "r²SCAN response to a field in VASP, 4 runs (100 atoms): 2,382 to 6,538 s each on 16 vCPUs (AMD EPYC).", "r²SCAN+rVV10 force constants in VASP, 3 runs (100 atoms): 502 to 999 s each on 16 vCPUs (AMD EPYC).", "r²SCAN+rVV10 elastic constants in VASP, 6 runs (100 atoms): 708 to 1,250 s each on 16 vCPUs (AMD EPYC, Intel Xeon).", "HSE06 levels in VASP, 4 runs (100 atoms): 197 to 278 s each on 16 vCPUs (AMD EPYC).", "r²SCAN optical spectrum in VASP, 4 runs (100 atoms): 682 to 723 s each on 16 vCPUs (AMD EPYC)."]}